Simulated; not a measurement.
{"formula": "N3SO2F", "space_group": "Cc", "property": "electric field gradients and quadrupole couplings", "method": {"name": "r²SCAN+rVV10", "program": "dft", "known_error": "In our tests on 74 crystals, 83 quadrupole couplings of various elements lay typically 10% from the measured ones, and within 25% four times in five, though small ones can be far off."}, "notes": ["The gradients are for atoms at rest. Vzz is the tensor's principal value of largest size. A coupling is the size of eQVzz/h, for the isotope's tabulated quadrupole moment Q (Stone, IAEA, INDC(NDS)-0833, 2021). A site's number counts its element's sites in the structure's order.", "The remaining notes are on the crystal's structure and ground state.", "In a crystal of molecules, the gap in r²SCAN+rVV10 was typically 35 to 45% narrower than by G₀W₀ in our tests."], "caution": "Some of these results are doubtful; see the notes after them.", "structure": {"cell": {"a": 6.868, "b": 13.221, "c": 4.907, "beta": 121.28}, "sites": [["N", "4a", 0, 0.0904, 0], ["N", "4a", 0.1607, 0.1296, 0.0546], ["N", "4a", 0.3321, 0.1823, 0.131], ["S", "4a", 0.4863, 0.145, 0.9789], ["O", "4a", 0.089, 0.2667, 0.4465], ["O", "4a", 0.3727, 0.0724, 0.7324], ["F", "4a", 0.1799, 0.4124, 0.7738]], "relaxed_in": "r²SCAN+rVV10", "starting_structure": "a measured one from the Crystallography Open Database"}, "values": {"sites": {"N1": {"Vzz_1e21_V_per_m2": 5.18, "asymmetry": 0.41, "Vzz_axis": "at 87° to its shortest bond (to N)", "isotope": "14N", "quadrupole_coupling_size_MHz": 2.56, "highest_NQR_line_MHz": 2.18}, "N2": {"Vzz_1e21_V_per_m2": -1.11, "asymmetry": 0.72, "Vzz_axis": "at 47° to its shortest bond (to N)", "isotope": "14N", "quadrupole_coupling_size_MHz": 0.549, "highest_NQR_line_MHz": 0.51}, "N3": {"Vzz_1e21_V_per_m2": 10.8, "asymmetry": 0.65, "Vzz_axis": "at 21° to its shortest bond (to N)", "isotope": "14N", "quadrupole_coupling_size_MHz": 5.33, "highest_NQR_line_MHz": 4.86}, "S": {"Vzz_1e21_V_per_m2": -8.76, "asymmetry": 0.86, "isotope": "33S", "quadrupole_coupling_size_MHz": 14.7, "highest_NQR_line_MHz": 8.2}, "O1": {"Vzz_1e21_V_per_m2": 11.9, "asymmetry": 0.05, "isotope": "17O", "quadrupole_coupling_size_MHz": 7.36, "highest_NQR_line_MHz": 2.21}, "O2": {"Vzz_1e21_V_per_m2": 11.8, "asymmetry": 0.12, "isotope": "17O", "quadrupole_coupling_size_MHz": 7.3, "highest_NQR_line_MHz": 2.18}, "F": {"Vzz_1e21_V_per_m2": 24.4, "asymmetry": 0.08}}}, "ground_state": {"method": "r²SCAN+rVV10", "program": "dft", "energy_above_hull_meV_per_atom": 343, "magnetic_order": "none"}, "notes_on_the_results": {"notes": ["By Löwdin's projections, N1's p orbital along the axis of Vzz holds 0.96 electrons, and the two across it 1.20 each on average; N2's p orbital along the axis of Vzz holds 1.16 electrons, and the two across it 1.15 each on average; N3's p orbital along the axis of Vzz holds 1.01 electrons, and the two across it 1.47 each on average. These counts move charge from anions to cations, so they compare only between sites with like neighbours, and to about 0.03 electron. In our tests such counts followed large changes of a gradient, but not always those of about 10%.", "Where the asymmetry is near 1, Vzz's sign and axis say little.", "The remaining notes are on the crystal's structure and ground state.", "Its volume ends 6% smaller than in the measured structure from which it began. The calculation leaves out thermal and zero-point expansion."]}, "run_times": {"this_property": ["r²SCAN+rVV10 single point with electric field gradients (14 atoms, 216 k-points): 17 s on 16 vCPUs (Intel Xeon).", "r²SCAN+rVV10 single point (14 atoms, 216 k-points): 17 s on 16 vCPUs (Intel Xeon).", "Together these used 9.1 vCPU-minutes."]}}